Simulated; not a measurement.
{"formula": "Li2Ag3PuO6", "space_group": "C2/m", "property": "effective masses", "method": {"name": "r²SCAN without spin–orbit coupling or phonons, as the bare bands' conductivity masses, averaged over each edge's carriers at 300 K", "program": "The DFT code and BoltzTraP2 26.3.1", "known_error": "We have no test on magnets or on f bands, whose masses depend strongly on the functional."}, "notes": ["A carrier's mass is the harmonic mean over directions.", "The distance to the next band is the least at one k-point, among the states within 0.1 eV of the edge.", "A density-of-states mass is that of one band with both spins which would hold as many carriers.", "The moments are held in their order, which a real crystal may have lost at 300 K. Another order, even of nearly the same energy, can halve or double a heavy mass.", "In reality an actinide's 5f bands are much changed by spin–orbit coupling and by correlation, which are left out, so the figures for any edge that is made of them are only a rough guide.", "Coordinates of k are in the reciprocal axes of the conventional cell.", "The remaining notes are on the crystal's structure and ground state.", "A partly filled 5f shell has several states in r²SCAN, and a calculation can end in one that is up to 0.1 eV per atom above the lowest, with another gap and another ranking of the magnetic orders.", "r²SCAN puts the filled 5f levels of plutonium too high and the empty ones too low, so the real gap may be much wider than r²SCAN's, as it was by 1.5 to 2 eV in our tests of three dioxides.", "With spin–orbit coupling a gap in r²SCAN is usually too narrow, so it needn't be nearer the real one than the gap without.", "r²SCAN can choose the wrong magnetic order, or give one to a crystal that really has none."], "caution": "Some of these results are doubtful; see the notes after them.", "values": {"electron_mass_mₑ": 2.0, "electron_masses_by_direction_mₑ": {"at 8° from the normal to the ab plane": 1.3, "along b": 1.6, "at 8° from a": 6.6}, "electron_density_of_states_mass_mₑ": 1.5, "effective_density_of_conduction_states_at_300_K_per_cm3": 4.4e+19, "conduction_bottom_at": "zone-boundary point k = (0, 1, 0)", "distance_to_the_next_conduction_band_of_its_spin_eV": 0.11, "distance_to_the_conduction_bottom_of_the_other_spin_eV": 0.23, "hole_mass_mₑ": 1.9, "hole_masses_by_direction_mₑ": {"normal to the bc plane": 1.3, "along b": 2.3, "along c": 2.8}, "hole_density_of_states_mass_mₑ": 5.0, "effective_density_of_valence_states_at_300_K_per_cm3": 2.8e+20, "valence_top_at": "Γ", "distance_to_the_next_valence_band_of_its_spin_eV": 0.0, "distance_to_the_valence_top_of_the_other_spin_eV": 0.04}, "structure": {"cell": {"a": 5.341, "b": 9.221, "c": 6.505, "beta": 106.01}, "sites": [["Li", "4g", 0, 0.1668, 0], ["Ag", "2c", 0, 0, 0.5], ["Ag", "4h", 0, 0.3363, 0.5], ["Pu", "2b", 0, 0.5, 0], ["O", "4i", 0.1243, 0, 0.8287], ["O", "8j", 0.1011, 0.3399, 0.8287]], "relaxed_in": "r²SCAN", "starting_structure": "a calculated one from the Alexandria database"}, "ground_state": {"method": "r²SCAN", "program": "dft", "energy_above_hull_meV_per_atom": 0, "magnetic_order": "ferromagnetic", "kind_of_order_is_decided_in_this_method": false}, "notes_on_the_results": {"notes": ["The valence band comes within 0.02 eV of its top at the zone-boundary point k = (0, 1, 0) too.", "HSE06 puts a band edge in another valley, so the masses may differ from these.", "The gap of these bands, 1.04 eV, is well under HSE06's, 1.75, so their edges may be other states than the real ones, or have other shapes.", "The remaining notes are on the crystal's structure and ground state.", "The ground state's moments on plutonium are the spins alone, without the orbital moments that spin–orbit coupling brings. The real moments on plutonium, and their order, may be quite different, or they may vanish.", "The magnetic order is undecided, since the lowest states are too close to rank with confidence.", "The gap depends on the order: in r²SCAN and on the same k-points, another state, with opposed spins and no net moment, has a gap that is 0.11 eV wider."]}, "run_times": {"this_property": ["r²SCAN single point with band energies, 5 runs (12 atoms, 294 k-points, spin-polarised): from 22 s to 57 s (both of those: bands at 320 k-points) on 16 vCPUs, summing to 3.5 min.", "BoltzTraP2, band interpolation and Boltzmann transport (12 atoms, 9 bands, 628 irreducible k-points): 14 s on 4 vCPUs (AMD EPYC).", "Together these used 56 vCPU-minutes."]}}